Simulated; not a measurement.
{"formula": "BaFeN2", "space_group": "Cmce", "property": "surface energy and band edges", "of": {"face": "(1 1 0)", "termination": "Ba, with N at 0.10 Å beneath it as cut"}, "method": {"name": "r²SCAN on a slab, with HSE06 for the band edges that are marked so", "program": "dft"}, "notes": ["The cut breaks 16.3 Ba–N (2.87 to 2.96 Å) and 4.1 Fe–N (1.84 Å) bonds per nm², besides 4.1 Ba–N (3.42 Å) contacts, for the two new faces together.", "The slab is bare and stoichiometric. A learned potential (PET-OMat) chose its cut and starting positions, from which r²SCAN relaxed it, with its middle held.", "The remaining notes are on the crystal's structure and ground state.", "r²SCAN can choose the wrong magnetic order, or give one to a crystal that really has none."], "caution": "Some of these results are doubtful; see the notes after them.", "values": {"surface_energy_J_per_m2": null, "ionisation_energy_eV": null, "electron_affinity_eV": null}, "structure": {"cell": {"a": 5.784, "b": 11.34, "c": 7.709}, "sites": [["Ba", "8f", 0, 0.1609, 0.0619], ["Fe", "8f", 0, 0.0508, 0.6353], ["N", "8e", 0.25, 0.4002, 0.25], ["N", "8f", 0, 0.1092, 0.4111]], "relaxed_in": "r²SCAN", "starting_structure": "a calculated one, made by putting other elements into a structure from the Materials Project or the Crystallography Open Database and relaxing it with the learned potential PET-OMat", "slab": {"atoms": 48, "thickness_A": 15.5, "surface_cell": {"a": 6.36, "b": 7.71, "gamma": 90.0}}}, "ground_state": {"method": "r²SCAN", "program": "dft", "energy_above_hull_meV_per_atom": 0, "magnetic_order": "antiferromagnetic"}, "notes_on_the_results": {"notes": ["The slab, or the cell that it's set against, may not have kept the crystal's state of spins and orbitals, since the slab has under a quarter of that cell's gap. So its figures are unreliable, and none is given as a value.", "The remaining notes are on the crystal's structure and ground state.", "Learned potentials relaxed some other structures of this formula and put them higher, and DFT didn't calculate them, so one may still be lower.", "In its magnetic order, a distortion shifts atoms by up to 0.06 Å, which is averaged out in the structure that is given.", "Without a U, the gap in r²SCAN of a compound with moments on an open d shell can be several times too narrow."], "on_the_method": {"known_error": "None applies, since it gives no value."}}, "run_times": {"this_property": ["The learned potential PET-OMat, first guess at the structure, which DFT may not use (16 atoms): 10 s on 4 vCPUs (AMD EPYC).", "The learned potential PET-OMat, screening and relaxations of candidate slabs, 3 runs (at most 96 atoms): from 1.7 min (1 face) to 5.3 min (13 faces) on 16 vCPUs, summing to 9.5 min.", "r²SCAN relaxation in a fixed cell, 11 runs (spin-polarised, cell with vacuum): from 68 s (48 atoms, 12 k-points, 7 steps) to 6.5 min (48 atoms, 35 k-points, 7 steps) on 16 vCPUs, summing to 33 min.", "r²SCAN single point, 19 runs (spin-polarised): from 22 s (32 atoms, 9 k-points, cell with vacuum) to 4.4 min (16 atoms, 960 k-points) on 16 vCPUs, summing to 30 min.", "HSE06 single point with band energies (16 atoms, 36 k-points, bands at 8 k-points, spin-polarised): 1.8 min on 16 vCPUs (Intel Xeon).", "r²SCAN single point with band energies (16 atoms, 36 k-points, bands at 1 k-point, spin-polarised): 42 s on 4 vCPUs (Intel Xeon).", "r²SCAN single point with band energies, 5 runs (spin-polarised): from 8 s (16 atoms, 90 k-points, bands at 1 k-point) to 8.6 min (96 atoms, 12 k-points, bands at 17 k-points, cell with vacuum) on 16 vCPUs, summing to 17 min.", "HSE06 single point, 5 runs (spin-polarised, cell with vacuum): from 4.5 min (32 atoms, 9 k-points) to 27 min (64 atoms, 6 k-points) on 16 vCPUs (Intel Xeon), summing to 53 min.", "Together these used 39 vCPU-hours.", "These runs were for 5 cuts of its faces together."]}}